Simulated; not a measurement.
{"formula": "La4Bi2SbTe", "space_group": "P2/m", "property": "electric field gradients and quadrupole couplings", "method": {"name": "r²SCAN+rVV10", "program": "dft", "known_error": "In our tests on 74 crystals, 83 quadrupole couplings of various elements lay typically 10% from the measured ones, and within 25% four times in five, though small ones can be far off."}, "notes": ["The gradients are for atoms at rest. Vzz is the tensor's principal value of largest size. A coupling is the size of eQVzz/h, for the isotope's tabulated quadrupole moment Q (Stone, IAEA, INDC(NDS)-0833, 2021, and for Bi arXiv:2503.19488). A site's number counts its element's sites in the structure's order. The gradients are calculated with harder PAW data than usual, which can change the gradients at elements other than Bi by about a tenth.", "Spin–orbit coupling is left out, which can move the gradients at and beside Bi, Sb and Te. In our tests it moved some heavy elements' by next to nothing, and Bi's in Bi₂Se₃ by over half."], "caution": "Some of these results are doubtful; see the notes after them.", "structure": {"cell": {"a": 8.028, "b": 4.642, "c": 8.036, "beta": 109.47}, "sites": [["La", "2m", 0.2522, 0, 0.7542], ["La", "2n", 0.2493, 0.5, 0.2459], ["Bi", "1a", 0, 0, 0], ["Bi", "1f", 0, 0.5, 0.5], ["Sb", "1e", 0.5, 0.5, 0], ["Te", "1g", 0.5, 0, 0.5]], "relaxed_in": "r²SCAN+rVV10", "starting_structure": "a calculated one from the Alexandria database"}, "values": {"sites": {"La1": {"Vzz_1e21_V_per_m2": 2.95, "asymmetry": 0.01, "isotope": "139La", "quadrupole_coupling_size_MHz": 14.7, "highest_NQR_line_MHz": 3.15}, "La2": {"Vzz_1e21_V_per_m2": -3.07, "asymmetry": 0.07, "isotope": "139La", "quadrupole_coupling_size_MHz": 15.3, "highest_NQR_line_MHz": 3.28}, "Bi1": {"Vzz_1e21_V_per_m2": 2.72, "asymmetry": 0.23, "Vzz_axis": "at 45° to its shortest bond (to La)", "isotope": "209Bi", "quadrupole_coupling_size_MHz": 27.8, "highest_NQR_line_MHz": 4.61}, "Bi2": {"Vzz_1e21_V_per_m2": 3.74, "asymmetry": 0.39, "Vzz_axis": "along a", "isotope": "209Bi", "quadrupole_coupling_size_MHz": 38.1, "highest_NQR_line_MHz": 6.28}, "Sb": {"Vzz_1e21_V_per_m2": 1.55, "asymmetry": 0.69, "isotope": "121Sb", "quadrupole_coupling_size_MHz": 20.4, "highest_NQR_line_MHz": 5.68}, "Te": {"Vzz_1e21_V_per_m2": 1.64, "asymmetry": 0.66}}}, "ground_state": {"method": "r²SCAN+rVV10", "program": "dft", "energy_above_hull_meV_per_atom": 4, "magnetic_order": "none"}, "notes_on_the_results": {"notes": ["By Löwdin's projections, Bi1's p orbital along the axis of Vzz holds 1.28 electrons, and the two across it 1.28 each on average; Bi2's p orbital along the axis of Vzz holds 1.29 electrons, and the two across it 1.29 each on average. These counts move charge from anions to cations, so they compare only between sites with like neighbours, and to about 0.03 electron. In our tests an imbalance of under 0.2 electron followed the gradient poorly.", "At La1, La2, Sb and Te, a coarser mesh of k-points may change the gradient by up to a quarter, or by 0.04 × 10²¹ V/m² where it is small."]}, "run_times": {"this_property": ["r²SCAN+rVV10 single point with electric field gradients, 2 runs (8 atoms, 800 eV cutoff): 75 s (686 k-points) and 2.3 min (1,458 k-points) on 16 vCPUs (AMD EPYC).", "r²SCAN+rVV10 single point (8 atoms, 324 k-points): 28 s on 16 vCPUs (AMD EPYC).", "Together these used 65 vCPU-minutes."]}}